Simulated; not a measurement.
{"formula": "CuInHfTe2S", "space_group": "Cmcm", "property": "electric field gradients and quadrupole couplings", "method": {"name": "r²SCAN", "program": "dft", "known_error": "In our tests on 74 crystals, 83 quadrupole couplings of various elements lay typically 10% from the measured ones, and within 25% four times in five, though small ones can be far off."}, "notes": ["The gradients are for atoms at rest. Vzz is the tensor's principal value of largest size. A coupling is the size of eQVzz/h, for the isotope's tabulated quadrupole moment Q (Stone, IAEA, INDC(NDS)-0833, 2021).", "Spin–orbit coupling is left out, which can move the gradients at and beside In, Hf and Te. In our tests it moved some heavy elements' by next to nothing, and Bi's in Bi₂Se₃ by over half.", "The remaining notes are on the crystal's structure and ground state.", "r²SCAN puts Cu's and Ag's filled d levels too high, so such a compound's gap is typically 0.6 to 1.1 eV too narrow, and can close."], "structure": {"cell": {"a": 3.958, "b": 15.112, "c": 10.024}, "sites": [["Cu", "4c", 0, 0.4738, 0.25], ["In", "4c", 0, 0.7195, 0.25], ["Hf", "4a", 0, 0, 0], ["Te", "8f", 0, 0.3645, 0.0514], ["S", "4c", 0, 0.0541, 0.25]], "relaxed_in": "r²SCAN", "starting_structure": "a calculated one from the Open Quantum Materials Database"}, "values": {"sites": {"Cu": {"Vzz_1e21_V_per_m2": 2.56, "asymmetry": 0.73, "Vzz_axis": "along c", "isotope": "63Cu", "quadrupole_coupling_size_MHz": 13.6, "highest_NQR_line_MHz": 7.39}, "In": {"Vzz_1e21_V_per_m2": -5.75, "asymmetry": 0.31, "isotope": "115In", "quadrupole_coupling_size_MHz": 107, "highest_NQR_line_MHz": 17.8}, "Hf": {"Vzz_1e21_V_per_m2": -6.91, "asymmetry": 0.19, "isotope": "177Hf", "quadrupole_coupling_size_MHz": 563, "highest_NQR_line_MHz": 120}, "Te": {"Vzz_1e21_V_per_m2": 11.4, "asymmetry": 0.19}, "S": {"Vzz_1e21_V_per_m2": 2.57, "asymmetry": 0.11, "isotope": "33S", "quadrupole_coupling_size_MHz": 4.31, "highest_NQR_line_MHz": 2.16}}}, "ground_state": {"method": "r²SCAN", "program": "dft", "energy_above_hull_meV_per_atom": 118, "magnetic_order": "none"}, "notes_on_the_results": {"notes": ["By Löwdin's projections, Cu's d orbitals hold 9.76 electrons, and dxy + dx²−y² − (dxz + dyz)/2 − dz² is +0.03, with z along the axis of Vzz. These counts move charge from anions to cations, so they compare only between sites with like neighbours, and to about 0.03 electron. A positive imbalance makes Vzz more positive, but uneven p orbitals, which aren't counted, often outweigh it."]}, "run_times": {"this_property": ["r²SCAN single point with electric field gradients (12 atoms, 120 k-points): 23 s on 4 vCPUs (AMD EPYC).", "r²SCAN single point (12 atoms, 120 k-points): 33 s on 4 vCPUs (AMD EPYC).", "Together these used 3.7 vCPU-minutes."]}}